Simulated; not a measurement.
{"formula": "VCr3Al", "space_group": "Cm", "property": "orbital make-up of the electronic states", "method": {"name": "r²SCAN, with Löwdin's projections of the states", "program": "our DFT code", "known_error": "In our tests on 61 crystals, our DFT code and VASP agreed within 0.05 eV on a centre and 1 point on a share nine times in ten, but another choice of orbitals often changes a share by 10 to 60% of itself, and typically moves a centre by 0.1 eV, or by 0.3 for an early metal's d and 0.7 for a metal's p."}, "notes": ["Our DFT code projects the states on free atoms' orbitals, made orthogonal by Löwdin's method, and our own script averages over energy, so counts and shares are approximate.", "A shell's centre is the mean energy of the middle 80% of its filled states, over all its element's atoms, and its marks are the means around their 10% and 90% points. Its count includes its share of the bonds, so a formally empty shell has one too.", "Energies are from the Fermi level, and states are counted down to −17 eV. A shell may have gaps between its marks, so its centre is a mean and needn't be a level. Weight in a distant band can pull a mark far out, and the centre too.", "Densities of states are of both spins, and are converged to about 5%, except beside narrow peaks and in dips. Those at the Fermi level are averaged over about 0.1 eV, so beside a steep edge they take in its tail.", "The rest of the states lies in shells that aren't named, such as most elements' outer s, or in no orbital, as between the atoms. Most metals' empty p shells aren't projected on, so their neighbours' counts and shares take in part of that weight.", "The remaining notes are on the crystal's structure and ground state.", "r²SCAN puts the magnetic metals Cr, Fe and Co too low in energy beside many of their compounds, so one that has been made can seem unstable, most of all where that element is among its competing phases.", "r²SCAN can give a metal moments that are too large, or that the real one lacks, and can choose the wrong order."], "structure": {"cell": {"a": 9.493, "b": 2.999, "c": 6.646, "beta": 134.78}, "sites": [["V", "2a", 0, 0, 0], ["Cr", "2a", 0.195, 0, 0.7763], ["Cr", "2a", 0.4158, 0, 0.6196], ["Cr", "2a", 0.6152, 0, 0.3987], ["Al", "2a", 0.8106, 0, 0.2006]], "relaxed_in": "r²SCAN", "starting_structure": "a calculated one from the Alexandria database"}, "values": {"filled_shells": {"V 3d": {"electrons_per_atom": 3.9, "centre_eV": -1.46, "lower_mark_eV": -3.3, "upper_mark_eV": -0.4}, "Cr 3d": {"electrons_per_atom": 5.1, "centre_eV": -1.9, "lower_mark_eV": -3.4, "upper_mark_eV": -0.7}, "Al 3p": {"electrons_per_atom": 2.5, "centre_eV": -2.88, "lower_mark_eV": -5.7, "upper_mark_eV": -0.6}}, "states_at_the_fermi_level_per_eV_per_atom": 0.63, "mean_states_per_eV_per_atom_in_ranges_from_the_fermi_level": {"−1.5 to 0 eV": 1.25, "−0.3 to 0 eV": 0.69, "0 to 0.3 eV": 0.54, "0 to 1.5 eV": 0.47}, "shares_at_the_fermi_level_percent": {"Cr 3d": 51, "V 3d": 28, "Al 3p": 8, "the rest": 13}, "states_at_the_fermi_level_per_eV_per_atom_of_its_element": {"V 3d": 0.88, "Cr 3d": 0.53, "Al 3p": 0.26}}, "ground_state": {"method": "r²SCAN", "program": "our DFT code", "energy_above_hull_meV_per_atom": 58, "magnetic_order": "antiferromagnetic"}, "notes_on_the_results": {"notes": ["Within 1.5 eV of the Fermi level the density of states, per eV and atom and averaged over about 0.1 eV, is highest (1.93) at −1.35 eV. Unaveraged, it is under 0.002, as in a gap or a very light band, from about +0.63 to +0.93 eV."]}, "run_times": {"this_property": ["Our DFT code, r²SCAN single point with density of states (10 atoms, 432 k-points, 2,200-point k-mesh for the density of states, spin-polarised): 95 s on 16 vCPUs (AMD EPYC)."]}}